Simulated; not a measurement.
{"material": "amorphous SiO₂/largely crystalline HfO₂ with an oxide layer of 50% Be and 50% Tm", "family": "dipole layers between amorphous silica and largely crystalline hafnia", "design": {"dopant": "Be", "codopant": "Tm", "share": 50}, "added_cations_1e14_per_cm2": {"Be": 3.63, "Tm": 3.63}, "method": "Learned potentials made this structure. NEP89 quenched the two films, and PET-MAD relaxed them, and then, with every mass set to 25 u, melted the middle of the stack at 5000 K, held it at 3200 K for 4.5 ps, cooled it to 1400 K in 9 ps and then to 100 K, and relaxed it. r²SCAN in our DFT code at 500 eV (PAW, Γ point, dipole correction) then relaxed it for up to 12 steps, towards 0.12 eV/Å. Atoms tagged 0 stayed where the potentials put them, and those tagged 2 moved as one body. The undoped stacks' and crystalline oxides' values were calculated beforehand in our DFT code, with the same PAW files. A threshold shift is the vacuum step of a blank, which is the same stack with a layer of HfO₂, less this stack's. The learned potential is poor for open 4f shells, so it melted Lu in place of Tm, and only the DFT relaxation tells the two apart. There Tm is trivalent, with its 4f electrons held in the core, so their levels are left out of the gap.", "check_against_measurements": "This method missed its check: for six elements, differences between mean shifts were 0.32 V off, where 0.25 was allowed and predicting no change gives 0.44. That supports a large change's direction, and not its size. The other quantities are unchecked. No measured shift was compared for Be. No measured shift was compared for Tm.", "limits": "There is no silicon channel, gate metal or fixed charge, and the layer was put at the interface by hand. The potentials have no explicit long-range electrostatics. PET-MAD's energies favour large dipoles more than r²SCAN's do, so it probably exaggerates differences between layers. The slab's free faces can set its gap. The melt's height is fixed by an assumed volume for each oxide, which the added thickness mostly repeats.", "note": "This is one small glass. Its step scatters from glass to glass by 0.6 to 1.2 V, depending on the layer, so only the mean of many is a prediction. A state's shares are as our DFT code divides it among the atoms, and another division would give other shares.", "caution": "Some of these results are doubtful; see the notes after them.", "zero_of_the_shifts": "The blank only adds HfO₂ to HfO₂, which should shift nothing, yet its vacuum step lies 0.26 ± 0.05 V from that of the stack with no layer, for an unknown cause. So the zero of these shifts is unsure by about that much, and those from the blank were mostly more negative than the measured ones. This layer's mean shift is negative from the blank and positive from the stack with no layer, so the calculation doesn't show which way it moves a threshold.", "threshold_shift_of_all_cells_V": {"mean": -0.06, "standard_error": 0.083, "cells": 127, "mean_from_the_stack_with_no_layer": 0.203}, "r2SCAN": {"vacuum_step_hafnia_less_silica_eV": -1.56, "slab_gap_eV": 4.096, "highest_filled_state_shares": {"Si": 0.03, "O": 0.94, "Hf": 0.01, "Be": 0.0, "Tm": 0.02}, "lowest_empty_state_shares": {"Si": 0.0, "O": 0.4, "Hf": 0.59, "Be": 0.0, "Tm": 0.0}, "threshold_shift_V": -0.357, "largest_force_left_eV_per_angstrom": 0.908, "dopants": {"Be": {"effective_coordination_number": 3.39, "oxygen_bond_angstrom": 1.59, "share_of_its_oxygens_on_Si": 0.17, "share_of_its_oxygens_on_Hf": 0.83}, "Tm": {"effective_coordination_number": 5.42, "oxygen_bond_angstrom": 2.218, "share_of_its_oxygens_on_Si": 0.24, "share_of_its_oxygens_on_Hf": 0.86}}, "Si_O_Si_bridges": 43, "oxygens_on_one_Si": 10, "O_O_bonds": 0}, "structure_from_the_learned_potentials": {"cell_angstrom": [10.5, 10.5, 28.0], "elements": "Si Si O O Si O Si O O O O O Si O O O Si O O O O Si O O Si O O O O O Si O O O O O O Si O O Si O O O Si O O O O O O Si O Si O O O Si O Si Si O Si Si Si Si Si O Si O Si O O O O Hf O Hf O O Hf O O Hf Hf Hf O Hf Hf O Hf O O O O O O O O Hf Hf O O O Hf Hf O Hf O O O O O Hf O O Hf Hf O O O Hf O O O O O Hf O O O Hf Hf O O O O Hf Hf Hf O O O O O O Be Tm O O O O Tm Tm Be Tm O O O Be O Be", "tags": "111011001010100101001111001110011000111011100111001000000111101000000110222122221111121121111222212122212212221121122211112111211122212211212121111111111111111111", "positions_angstrom": [[10.122, 8.166, 11.26], [8.621, 4.746, 9.862], [9.568, 7.529, 9.86], [8.092, 8.083, 7.566], [0.141, 2.83, 8.897], [9.382, 7.752, 12.639], [3.524, 4.917, 7.591], [3.116, 3.634, 6.647], [3.339, 8.422, 10.085], [4.098, 6.416, 5.1], [3.735, 3.221, 11.151], [0.769, 2.7, 5.67], [2.806, 7.573, 11.379], [2.774, 8.664, 6.069], [2.64, 6.227, 7.232], [7.459, 1.094, 9.594], [5.498, 5.743, 5.732], [10.206, 4.212, 9.757], [1.29, 6.825, 5.144], [4.812, 10.078, 5.663], [5.782, 8.846, 14.147], [3.934, 4.772, 10.623], [8.154, 5.651, 11.134], [3.921, 0.529, 10.603], [6.309, 0.128, 5.858], [5.06, 5.32, 7.238], [6.73, 4.603, 12.991], [3.079, 5.964, 11.31], [3.354, 4.63, 9.133], [6.863, 2.955, 7.301], [2.055, 2.389, 6.626], [5.183, 2.199, 9.063], [1.816, 6.644, 17.704], [10.346, 6.828, 7.485], [1.585, 2.335, 8.185], [8.13, 5.674, 8.579], [9.904, 9.769, 11.095], [7.527, 2.06, 10.9], [5.965, 2.012, 11.561], [6.619, 6.899, 5.676], [0.395, 0.475, 10.699], [10.152, 1.588, 9.786], [6.186, 7.15, 12.195], [3.594, 10.123, 8.099], [2.75, 7.057, 5.838], [7.709, 3.437, 10.057], [5.508, 5.134, 10.699], [4.752, 6.409, 14.239], [6.418, 1.572, 5.098], [9.166, 7.465, 5.244], [8.277, 1.988, 12.32], [3.431, 10.082, 6.492], [10.021, 4.987, 5.733], [7.791, 7.989, 5.958], [2.642, 0.963, 6.128], [6.151, 4.342, 5.124], [6.517, 0.387, 7.443], [1.953, 6.834, 16.081], [1.208, 7.818, 11.504], [3.129, 9.971, 9.635], [4.628, 1.979, 10.578], [9.66, 3.036, 7.654], [6.646, 5.653, 11.765], [9.029, 7.041, 8.405], [10.364, 6.546, 5.874], [6.956, 3.012, 5.668], [6.589, 1.735, 8.328], [8.534, 3.008, 5.271], [9.867, 3.431, 6.079], [0.856, 1.26, 12.006], [5.074, 7.65, 13.321], [7.341, 9.453, 5.405], [5.959, 7.346, 22.895], [8.351, 9.095, 20.888], [3.151, 0.345, 22.843], [6.195, 5.542, 18.863], [5.63, 2.096, 21.084], [9.768, 0.342, 21.374], [5.958, 0.346, 22.896], [3.102, 9.097, 20.886], [9.234, 7.676, 14.597], [4.743, 2.427, 17.149], [9.948, 3.778, 19.301], [0.838, 2.192, 18.926], [4.047, 1.833, 15.36], [7.103, 9.095, 22.473], [1.866, 3.94, 18.658], [1.395, 9.354, 18.987], [4.517, 7.346, 21.369], [5.087, 7.298, 19.338], [6.315, 8.828, 18.91], [7.43, 0.922, 17.039], [8.281, 9.251, 18.184], [5.63, 5.595, 21.084], [3.101, 2.097, 20.886], [0.709, 0.342, 22.899], [3.101, 5.599, 20.887], [2.344, 5.364, 15.594], [8.399, 3.847, 22.848], [8.891, 3.66, 16.894], [1.854, 5.593, 22.474], [5.958, 3.847, 22.897], [0.379, 9.094, 21.086], [7.823, 3.389, 15.232], [7.104, 5.595, 22.474], [1.854, 2.094, 22.474], [5.607, 8.774, 17.048], [7.103, 2.095, 22.474], [0.709, 3.844, 22.902], [3.15, 3.846, 22.842], [10.439, 0.373, 15.12], [5.036, 3.387, 14.511], [8.351, 2.097, 20.889], [6.782, 2.668, 13.692], [5.926, 1.023, 14.567], [3.151, 7.346, 22.845], [9.767, 7.343, 21.374], [4.518, 3.847, 21.37], [3.18, 9.012, 18.238], [10.258, 0.35, 19.246], [4.915, 3.925, 19.29], [0.5, 5.522, 18.738], [0.379, 5.594, 21.087], [3.806, 10.483, 16.424], [7.995, 6.384, 15.14], [10.111, 2.069, 17.268], [0.378, 2.094, 21.089], [9.326, 0.106, 17.042], [3.08, 7.995, 15.849], [5.287, 5.521, 17.125], [0.711, 7.344, 22.899], [1.856, 9.092, 22.473], [9.767, 3.843, 21.375], [3.662, 8.167, 12.629], [8.4, 7.346, 22.848], [8.4, 0.344, 22.846], [5.087, 0.198, 19.111], [6.485, 9.922, 15.615], [4.518, 0.347, 21.371], [0.7, 1.718, 13.893], [5.629, 9.096, 21.083], [2.267, 0.746, 18.667], [8.351, 5.598, 20.889], [9.966, 5.272, 17.092], [7.392, 3.925, 18.141], [10.184, 7.442, 19.237], [1.66, 4.034, 15.262], [6.151, 5.297, 15.156], [2.495, 2.95, 15.994], [0.567, 9.425, 17.21], [8.401, 9.326, 15.468], [0.674, 7.531, 15.259], [6.141, 2.118, 18.618], [1.843, 9.736, 15.478], [3.674, 0.083, 18.156], [3.565, 4.229, 17.417], [0.46, 3.549, 14.472], [2.487, 0.927, 14.263], [1.569, 10.329, 9.793], [3.981, 8.781, 16.896], [7.53, 7.052, 18.713], [8.809, 7.872, 18.62]]}, "structure_after_r2SCAN": {"cell_angstrom": [10.5, 10.5, 28.0], "elements": "Si Si O O Si O Si O O O O O Si O O O Si O O O O Si O O Si O O O O O Si O O O O O O Si O O Si O O O Si O O O O O O Si O Si O O O Si O Si Si O Si Si Si Si Si O Si O Si O O O O Hf O Hf O O Hf O O Hf Hf Hf O Hf Hf O Hf O O O O O O O O Hf Hf O O O Hf Hf O Hf O O O O O Hf O O Hf Hf O O O Hf O O O O O Hf O O O Hf Hf O O O O Hf Hf Hf O O O O O O Be Tm O O O O Tm Tm Be Tm O O O Be O Be", "tags": "111011001010100101001111001110011000111011100111001000000111101000000110222122221111121121111222212122212212221121122211112111211122212211212121111111111111111111", "positions_angstrom": [[10.186, 8.157, 11.228], [8.668, 4.729, 9.834], [9.595, 7.542, 9.842], [8.092, 8.083, 7.566], [0.158, 2.831, 8.897], [9.459, 7.651, 12.579], [3.524, 4.917, 7.591], [3.116, 3.634, 6.647], [3.407, 8.418, 10.124], [4.098, 6.416, 5.1], [3.752, 3.164, 11.14], [0.769, 2.7, 5.67], [2.858, 7.526, 11.376], [2.774, 8.664, 6.069], [2.64, 6.227, 7.232], [7.512, 1.074, 9.53], [5.498, 5.743, 5.732], [10.259, 4.242, 9.719], [1.29, 6.825, 5.144], [4.812, 10.078, 5.663], [5.851, 8.569, 14.139], [3.974, 4.708, 10.597], [8.2, 5.596, 11.123], [4.017, 0.48, 10.613], [6.309, 0.128, 5.858], [5.06, 5.32, 7.238], [6.815, 4.399, 12.92], [3.155, 5.926, 11.282], [3.354, 4.598, 9.125], [6.863, 2.955, 7.301], [2.055, 2.389, 6.626], [5.194, 2.195, 9.059], [1.828, 6.48, 17.74], [10.346, 6.828, 7.485], [1.585, 2.335, 8.185], [8.13, 5.674, 8.579], [9.972, 9.762, 11.128], [7.605, 2.009, 10.842], [6.038, 1.963, 11.513], [6.619, 6.899, 5.676], [0.462, 0.502, 10.798], [10.232, 1.627, 9.874], [6.18, 6.977, 12.134], [3.594, 10.123, 8.099], [2.75, 7.057, 5.838], [7.785, 3.4, 10.031], [5.562, 4.987, 10.642], [4.812, 6.1, 14.14], [6.418, 1.572, 5.098], [9.166, 7.465, 5.244], [8.368, 1.832, 12.229], [3.431, 10.082, 6.492], [10.021, 4.987, 5.733], [7.791, 7.989, 5.958], [2.642, 0.963, 6.128], [6.151, 4.342, 5.124], [6.517, 0.387, 7.443], [2.062, 6.472, 16.109], [1.266, 7.785, 11.476], [3.174, 9.961, 9.653], [4.677, 1.944, 10.576], [9.66, 3.036, 7.654], [6.688, 5.49, 11.729], [9.029, 7.041, 8.405], [10.364, 6.546, 5.874], [6.956, 3.012, 5.668], [6.589, 1.735, 8.328], [8.534, 3.008, 5.271], [9.867, 3.431, 6.079], [0.922, 1.235, 12.144], [5.108, 7.408, 13.308], [7.341, 9.453, 5.405], [6.079, 6.83, 22.757], [8.472, 8.579, 20.749], [3.272, -0.171, 22.704], [6.39, 5.041, 18.758], [5.75, 1.58, 20.946], [9.889, -0.174, 21.235], [6.079, -0.17, 22.757], [3.222, 8.581, 20.747], [9.424, 7.376, 14.506], [4.876, 1.889, 17.001], [10.146, 3.289, 19.196], [1.04, 1.672, 18.833], [4.29, 1.35, 15.152], [7.223, 8.579, 22.334], [2.024, 3.461, 18.427], [1.591, 8.739, 18.754], [4.637, 6.83, 21.23], [5.232, 6.788, 19.21], [6.444, 8.326, 18.79], [7.662, 0.546, 16.954], [8.424, 8.774, 18.018], [5.75, 5.079, 20.945], [3.221, 1.581, 20.748], [0.83, -0.174, 22.76], [3.221, 5.083, 20.748], [2.402, 4.928, 15.817], [8.52, 3.33, 22.709], [9.13, 3.214, 16.723], [1.975, 5.077, 22.335], [6.079, 3.331, 22.758], [0.5, 8.578, 20.947], [7.897, 3.166, 15.17], [7.224, 5.079, 22.335], [1.975, 1.577, 22.335], [5.812, 8.341, 16.913], [7.224, 1.578, 22.335], [0.829, 3.328, 22.763], [3.27, 3.329, 22.703], [10.782, 0.028, 14.998], [5.164, 3.056, 14.462], [8.471, 1.581, 20.75], [6.932, 2.424, 13.622], [6.19, 0.699, 14.469], [3.271, 6.83, 22.706], [9.887, 6.827, 21.235], [4.638, 3.33, 21.231], [3.436, 8.571, 18.118], [10.426, -0.17, 19.093], [5.064, 3.416, 19.143], [0.654, 5.034, 18.653], [0.499, 5.077, 20.948], [4.004, 10.014, 16.247], [8.119, 6.159, 15.024], [10.31, 1.603, 17.194], [0.499, 1.578, 20.95], [9.569, -0.341, 16.973], [3.255, 7.517, 15.8], [5.445, 5.055, 17.038], [0.831, 6.827, 22.76], [1.976, 8.576, 22.334], [9.887, 3.327, 21.236], [3.674, 8.021, 12.707], [8.52, 6.83, 22.71], [8.521, -0.172, 22.708], [5.259, -0.27, 18.986], [6.711, 9.583, 15.559], [4.639, -0.169, 21.232], [1.082, 1.533, 14.075], [5.75, 8.58, 20.944], [2.431, 0.259, 18.491], [8.471, 5.082, 20.75], [10.072, 4.892, 17.055], [7.598, 3.466, 18.024], [10.254, 6.94, 19.136], [1.622, 3.684, 15.408], [6.295, 5.036, 15.053], [2.586, 2.474, 15.586], [0.801, 8.982, 16.991], [8.628, 9.032, 15.325], [0.862, 7.083, 15.129], [6.332, 1.646, 18.476], [2.123, 9.258, 15.155], [3.845, -0.371, 18.015], [3.792, 3.695, 17.245], [0.217, 3.185, 14.968], [2.815, 0.457, 14.029], [1.636, 10.362, 9.878], [4.191, 8.365, 16.754], [7.655, 6.57, 18.584], [8.924, 7.395, 18.478]]}, "notes_on_the_results": {"known_limit": "Where our DFT code holds a lanthanide's 4f shell in the core, it uses pslibrary's PAW files with an added f projector. That projector was set by agreement with VASP, so a repeat in VASP isn't wholly independent. "}, "run_times": ["melt and quench of 2 cells with the learned potential PET-MAD, 64 runs (162 atoms): 2,083 to 5,245 s each on 4 vCPUs (AMD EPYC, Intel Xeon).", "r²SCAN relaxation in our DFT code, 128 runs (162 atoms): 116 to 1,040 s each on 16 vCPUs (AMD EPYC, Intel Xeon).", "HSE06 single point in our DFT code, 4 runs (162 atoms): 441 to 1,067 s each on 16 vCPUs (AMD EPYC, Intel Xeon)."]}